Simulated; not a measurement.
{"formula": "GaAl3P4", "space_group": "P-43m", "property": "a dopant's or impurity's charge states, levels and formation energy", "of": {"defect": "interstitial Mg"}, "series": ["Guests between the atoms in GaAl3P4 (P-43m)", "Mg between the atoms in different crystals"], "results": {"r²SCAN": {"method": {"name": "r²SCAN supercell at one k-point, searched from several starting structures in PBEsol, with more supplied afterwards, corrected for its size, and set against HSE06's band edges, with the energies of the states that are stable or nearly so from a larger supercell of 96 atoms", "program": "VASP 6.6.1 for the supercells and the alignment of the band edges, and our DFT code for the host's permittivities, gap in HSE06 and competing phases, with our own scripts for the search, the relaxations and the size correction", "known_error": "As it's run here, against 10 measured levels of interstitials (all in Si or Ge), this method was 0.08 eV off on average, or 7% of the gap (18% at worst), where guessing mid-gap is 27% off. Any that it didn't find in the gap (2) count as at its edge. That passed our mark. The tests of the method as it's run here weren't blind: the calculation, and our rules for which values count, were refined after results on those cases had been seen, though nothing was fitted to them. Formation energies were checked only for 8 interstitial 3d metals in Si, and were 0.43 eV (16%) from measured ones on average, and mostly too low.", "formation_energies": "They are VASP's, all raised by 0.02 eV, which is our DFT code's difference from it on single points at a charge of +2, each with its own elements. That is because VASP's PAW files here are lighter."}, "values": {"host_band_gap_in_HSE06_eV": 2.31, "stable_charges": [2, 0], "further_charges_may_be_stable": true, "transition_levels": [{"charges": "+2/0", "above_valence_band_eV": 1.68, "below_conduction_band_eV": 0.63}], "formation_energy_with_fermi_level_at_valence_band_top_eV": {"+2": -0.45, "+1": 1.6, "0": 2.91}, "formation_energy_with_fermi_level_in_mid_gap_eV": 1.85, "growth_for_these_energies": {"favours_the_defect": "most", "in_equilibrium_with": ["elemental Ga", "solid GaP from the Materials Project", "solid Mg₃P₂ from the Materials Project"]}}, "bader_charges": {"method": "Bader's partition of r²SCAN's density in our DFT code, on VASP's structures and spins, in units of e. They are usually much smaller than formal charges.", "by_the_cell's_charge": {"+2": {"guest": 1.65, "nearest_neighbours": [{"element": "Ga", "count": 2, "mean_charge": 0.88, "in_the_perfect_crystal": 0.93}, {"element": "Al", "count": 4, "mean_charge": 2.19, "in_the_perfect_crystal": 2.21}, {"element": "P", "count": 4, "mean_charge": -1.98, "in_the_perfect_crystal": -1.89}]}, "0": {"guest": 1.6, "nearest_neighbours": [{"element": "Ga", "count": 1, "mean_charge": 0.18, "in_the_perfect_crystal": 0.93}, {"element": "P", "count": 4, "mean_charge": -2.12, "in_the_perfect_crystal": -1.89}]}}}, "second_code": {"method": "Our DFT code repeated the stable states in r²SCAN as single points on VASP's structures and spins, with its own PAW files and its own energies of the elements. It then searched each for a lower electronic state, with the spin free and the atoms held. The structures, the band edges, any change in a larger supercell and any hydrogen-like estimate are taken from the first calculation, so those aren't checked.", "levels_above_valence_band": {"(+2/0)": {"VASP_eV": 1.68, "dft_eV": 1.68, "difference_as_percent_of_the_gap": 0.2}}, "formation_energy_from_the_elements_in_mid_gap": {"VASP_eV": 1.16, "dft_eV": 1.18, "difference_as_percent": 2.1}, "search_by_charge": {"+2": "It found no state more than 0.05 eV lower.", "0": "It found no state more than 0.05 eV lower."}}}, "HSE06": {"method": {"name": "HSE06 supercell at one k-point, with the atoms relaxed from where r²SCAN left them after a search in PBEsol, and from the structures that were supplied afterwards, and corrected for its size, with r²SCAN's changes of energy in a larger supercell of 96 atoms", "program": "Our DFT code, after the semilocal runs in VASP 6.6.1, with our own scripts for the search, the relaxations and the size correction", "known_error": "As it's run here, against 9 measured levels of interstitials (all in Si or Ge), this method was 0.13 eV off on average, or 12% of the gap (28% at worst), where guessing mid-gap is 26% off. Any that it didn't find in the gap (2) count as at its edge. That missed our pass mark, since it lacked over a fifth of the levels. It gave no value for 1 more. The tests of the method as it's run here weren't blind: the calculation, and our rules for which values count, were refined after results on those cases had been seen, though nothing was fitted to them."}, "values": {"host_band_gap_eV": 2.31, "stable_charges": [2, 0], "further_charges_may_be_stable": true, "transition_levels": [{"charges": "+2/0", "above_valence_band_eV": 1.67, "below_conduction_band_eV": 0.63}]}}, "DD-RSH-CAM": {"method": {"name": "DD-RSH-CAM supercell at one k-point, with the atoms relaxed from where r²SCAN left them after a search in PBEsol, and from the structures that were supplied afterwards, and corrected for its size, with r²SCAN's changes of energy in a larger supercell of 96 atoms", "program": "Our DFT code, after the semilocal runs in VASP 6.6.1, with our own scripts for the search, the relaxations and the size correction", "known_error": "As it's run here, against 9 measured levels of interstitials (all in Si or Ge), this method was 0.23 eV off on average, or 20% of the gap (54% at worst), and mostly too high, where guessing mid-gap is 26% off. Any that it didn't find in the gap (2) count as at its edge. That missed our pass mark, since it lacked over a fifth of the levels. It gave no value for 1 more. The tests of the method as it's run here weren't blind: the calculation, and our rules for which values count, were refined after results on those cases had been seen, though nothing was fitted to them."}, "values": {"host_band_gap_eV": 2.46, "stable_charges": [2, 0], "further_charges_may_be_stable": true, "transition_levels": [{"charges": "+2/0", "above_valence_band_eV": 1.81, "below_conduction_band_eV": 0.65}]}}}, "formation_energy_from_the_elements_in_mid_gap": {"about": "The guest comes from its element at 0 K, and any atom that it replaces returns to its own, so no compound limits their chemical potentials. The Fermi level is in the middle of HSE06's gap, and each method has its own lowest charge there. The elements have r²SCAN's structures and magnetic orders in each method, but for weak moments and moves worth under 0.05 eV, and any change that r²SCAN found in a larger supercell is added in each. Unless it's noted otherwise, the r²SCAN and rev-vdW-DF2 values are VASP's, shifted by our DFT code's difference from it on single points in r²SCAN. The HSE06 value comes from the same code and supercells as its levels, with no dispersion forces. The rev-vdW-DF2 value comes from single points in VASP on r²SCAN's structures and spins, at each charge within 0.5 eV of the lowest in r²SCAN. HSE06's and rev-vdW-DF2's formation energies haven't been checked against measurements.", "r²SCAN": {"program": "VASP, shifted towards our DFT code", "charge": 2, "energy_eV": 1.18}, "HSE06": {"program": "our DFT code", "charge": 2, "energy_eV": 1.26, "by_charge_with_fermi_level_at_valence_band_top_eV": {"+2": -1.05, "0": 2.3}}, "rev-vdW-DF2": {"program": "VASP, shifted towards our DFT code", "charge": 2, "energy_eV": 1.31}, "agreement": {"on_the_sign": "they agree", "spread_eV": 0.13, "spread_as_percent_of_the_mean_size": 10}}, "explaining_quantities": {"about": "These are for the first supercell, and the charges that came out stable, except those whose energy is only an estimate. Each functional relaxes from the last one's structure, and stops once it's predicted to gain under 8 meV more (16 in r²SCAN, after its first step), so distances may be a few hundredths of an Å off its own minimum, or still the last one's. One k-point can split bonds that should be equal, by as much as 6% for a soft centre in a narrow gap, and so a splitting of that size doesn't show a real distortion. A guest's move off its site may be false too. Orbitals are Kohn–Sham ones at the supercell's one k-point, which misses the band edges, and count from that functional's own valence-band top with no correction for the cell's charge, so they aren't transition levels. The nearest atoms needn't all be bonded.", "host_band_edges_on_r²SCAN's_structure_with_the_mean_potentials_aligned": {"r²SCAN": {"valence_band_top_eV": 0.0, "conduction_band_bottom_eV": 1.94}, "HSE06": {"valence_band_top_eV": -0.29, "conduction_band_bottom_eV": 2.02}}, "host_static_permittivity_in_r²SCAN_principal_values": [10.0, 10.0, 10.0], "r²SCAN": {"moments_and_shares": "within VASP's atomic spheres", "by_charge": {"+2": {"no_atom_moved_in_this_functional": true, "nearest_atoms_Å": {"P": [2.43, 2.43, 2.43, 2.43], "Ga": [2.86, 2.87], "Al": [2.87, 2.87, 2.87, 2.87]}, "largest_move_of_a_host_atom_Å": 0.13, "the_cell's_moment_μB": 0, "highest_filled_orbital": {"eV": -0.63, "percent_on_the_guest": 0}, "lowest_empty_orbital": {"eV": 2.11, "percent_on_the_guest": 5}}, "0": {"nearest_atoms_Å": {"P": [2.36, 2.61, 2.62, 2.62], "Ga": [2.54]}, "largest_move_of_a_host_atom_Å": 2.1, "the_cell's_moment_μB": 0, "highest_filled_orbital": {"percent_on_the_guest": 1}, "lowest_empty_orbital": {"eV": 2.31, "percent_on_the_guest": 1}}}}, "HSE06": {"moments_and_shares": "Hirshfeld's and Voronoi's, in our DFT code", "by_charge": {"+2": {"nearest_atoms_Å": {"P": [2.42, 2.42, 2.42, 2.42], "Al": [2.87, 2.87, 2.87, 2.87], "Ga": [2.87, 2.87]}, "largest_move_of_a_host_atom_Å": 0.14, "the_cell's_moment_μB": 0, "highest_filled_orbital": {"percent_on_the_guest": 0}, "lowest_empty_orbital": {"eV": 2.5, "percent_on_the_guest": 4}}, "0": {"nearest_atoms_Å": {"P": [2.36, 2.62, 2.63, 2.63], "Ga": [2.56]}, "largest_move_of_a_host_atom_Å": 2.09, "the_cell's_moment_μB": 0, "highest_filled_orbital": {"eV": 0.83, "percent_on_the_guest": 3}, "lowest_empty_orbital": {"eV": 2.7, "percent_on_the_guest": 2}}}}, "DD-RSH-CAM": {"moments_and_shares": "Hirshfeld's and Voronoi's, in our DFT code", "by_charge": {"+2": {"nearest_atoms_Å": {"P": [2.42, 2.42, 2.42, 2.42], "Al": [2.87, 2.87, 2.87, 2.87], "Ga": [2.88, 2.88]}, "largest_move_of_a_host_atom_Å": 0.14, "the_cell's_moment_μB": 0, "highest_filled_orbital": {"eV": -0.66, "percent_on_the_guest": 0}, "lowest_empty_orbital": {"eV": 2.68, "percent_on_the_guest": 4}}, "0": {"nearest_atoms_Å": {"P": [2.35, 2.61, 2.62, 2.62], "Ga": [2.56]}, "largest_move_of_a_host_atom_Å": 2.1, "the_cell's_moment_μB": 0, "highest_filled_orbital": {"eV": 0.91, "percent_on_the_guest": 3}, "lowest_empty_orbital": {"eV": 2.87, "percent_on_the_guest": 2}}}}}, "structure": {"host": {"relaxed_in": "r²SCAN", "relaxed_by": "our DFT code", "cell": {"a": 5.473}, "sites": [["Ga", "1a", 0, 0, 0], ["Al", "3c", 0, 0.5, 0.5], ["P", "4e", 0.2502, 0.2502, 0.2502]], "starting_structure": "an ordered model of a disordered alloy, made by putting other elements into a structure from the Materials Project or the Crystallography Open Database and relaxing it with the learned potential PET-OMat"}, "defect_in_r²SCAN": {"supercell_vectors_Å": [[-5.473, -5.473, 5.473], [-5.473, 5.473, 5.473], [-5.473, 0.0, -10.945]], "the_16_nearest_atoms_from_the_guest_by_charge_Å": {"+2": [["P", -1.4, 1.41, 1.41], ["P", -1.39, -1.41, -1.41], ["P", 1.39, -1.41, 1.41], ["P", 1.39, 1.41, -1.41], ["Ga", 2.86, 0.0, 0.01], ["Al", 0.0, -2.87, 0.0], ["Ga", -2.87, 0.0, -0.01], ["Al", 0.0, 2.87, 0.0], ["Al", 0.0, 0.0, 2.87], ["Al", 0.0, 0.0, -2.87], ["P", -1.39, 4.12, -1.39], ["P", 1.39, 4.12, 1.39], ["P", 1.39, 1.39, 4.13], ["P", 4.13, 1.39, 1.39], ["P", 4.14, -1.38, -1.37], ["P", -1.39, 1.39, -4.13]], "0": [["P", 1.35, -1.37, -1.37], ["Ga", -1.49, 1.47, 1.45], ["P", 1.14, 1.66, 1.67], ["P", -1.67, -1.17, 1.65], ["P", -1.67, 1.65, -1.16], ["Al", 2.52, 0.27, -2.55], ["Al", 2.53, -2.55, 0.24], ["Al", -0.27, -2.54, -2.56], ["Al", 2.47, 2.99, 0.28], ["Al", 2.47, 0.25, 3.01], ["Al", -0.29, 2.99, -2.49], ["Al", -0.28, -2.5, 3.0], ["Al", -3.02, 0.26, -2.48], ["Al", -3.02, -2.5, 0.26], ["P", 3.82, -1.11, 1.61], ["P", 3.83, 1.62, -1.1]]}}}, "notes": {"on all the methods": ["Charges from +2 to 0 were calculated, in a supercell of 48 atoms whose images lie 9.5 Å apart. There, at one mean-value k-point, away from Γ, VASP relaxed 94 defect structures with PBEsol, and then, with r²SCAN, the best at each charge that the defect held. A relaxation stops, often at its first step in the second functional, once it is predicted to gain under 4 meV more in the first or 8 meV in the second (16 after its first step), and that gain is counted. One that runs out of steps may have up to 50 meV left. The size correction (after Kumagai and Oba) uses a static permittivity of 10.0. Of the structures in PBEsol, 72 began from random places, at charges of +2, +1 and 0, and 14 of these came to no usable end. An earlier best structure at each such charge was also relaxed further in PBEsol, towards a tolerance of 0.2 meV. Where PBEsol left other forms near the best there, the lowest few were relaxed in r²SCAN too. Last, two in PBEsol began from the best structure of a nearby charge. That stage, with its finds carried to nearby charges, lowered the first supercell's own state by 0.28 eV at +1. After all that, one more structure was supplied, since other runs of ours suggested a lower state or a further stable charge. At 0 there was one that we had reached by relaxations, at this charge or others, from a structure that our searches by DFT had found for another guest in this crystal. That one was relaxed in r²SCAN in the first supercell and, if it was sound there, in the larger one, which decides. That lowered r²SCAN's own state by 0.28 eV at 0. Each form that we had reached so was also tried in PBEsol at any nearby charge where it seemed promising, and only the best were supplied.", "No run was made at a negative charge, since the search stops where PBEsol shows no level of the defect's own for more electrons, so such a state isn't ruled out.", "But for what was supplied, only its likeliest places and some random ones were calculated, so a lower one may have been missed.", "A guest that takes a host atom's site, and leaves that atom between the others, can count as this defect too, but the search often misses such forms. The values aren't compared with those of the two as separate defects, which may cost less.", "At a charge of 0 it has in effect taken one Ga's site in the first supercell, so the atom without a site is the host's.", "Only the nearest neighbours are listed, so longer bonds may be left out.", "Every value leaves out spin–orbit coupling, which in r²SCAN narrows the host's gap by 0.02 eV (1%).", "The host was relaxed with its symmetry kept. On a coarser k-mesh that both codes took, VASP's gap with the supercell's PAW files differs from our DFT code's in HSE06 by +0.003 eV (+0.1%), and in DD-RSH-CAM by +0.009 eV (+0.4%).", "DD-RSH-CAM's share of exact exchange comes from the electronic permittivity in r²SCAN, and wasn't made self-consistent. Fitted to the screening in the random-phase approximation on r²SCAN's bands, its inverse range is 1.24 Å⁻¹.", "The search can still miss a lower structure. In 91 settled defects of a random sample, twelve further random starting structures at each charge that they held lowered the least energy at some Fermi level by over 0.1 eV in 11, in r²SCAN's first supercell. The median of those falls was 0.4 eV (17% of the gap), and the largest 1.9 eV. Counting unstable charges too, 27 of 424 states fell by over 0.1 eV. This record's search had one more round than was tested there, and how often that still misses a structure wasn't measured.", "At a charge of +1, the search's last stage replaced its earlier state, for a gain of under 0.5 eV. That earlier state could still be the lower in a larger supercell or a hybrid.", "To scale any error here, 0.1 eV is 4.3% of this crystal's gap in HSE06. The tests and other runs of ours that the methods' notes cite mostly used earlier builds of the programs."], "on r²SCAN": ["Aligned by the mean electrostatic potential, HSE06's valence-band top lies 0.29 eV below r²SCAN's, and its conduction-band bottom 0.08 eV above r²SCAN's, whose gap is 1.94 eV with the supercell's settings. Unless it is said below, a deep level stays put while those edges move, so its depth changes by that edge's shift.", "With r²SCAN, VASP also relaxed the states that are stable or nearly so in a larger supercell, of 96 atoms whose images lie 13.4 Å apart, and corrected them likewise. That changed their energies by −0.04 eV at +2, +0.01 eV at +1 and −0.11 eV at 0. The results include those changes, while the structures and the relaxation that follows a capture are the first cell's. Any other charge takes the change of the nearest one that was repeated. Counting from the valence-band top, the first cell alone gave (+2/0) at 1.71 eV.", "The level (+2/0) takes more than one electron at once (negative U), and there the charge +1 lies 0.37 eV higher.", "At a charge of +2, it has 4 P at 2.43 Å, 2 Ga at 2.86 Å and 4 Al at 2.87 Å. At a charge of 0, it has 4 P at 2.36 to 2.62 Å and 1 Ga at 2.54 Å, and one Ga atom has moved 2.1 Å away from it.", "These energies put the crystal 3 meV per atom above its competing phases of other formulas, which is within the functional's error, so it is taken as level with them, which narrows the chemical potentials' range or fixes them. From its element at 0 K, whatever else that would form, it costs 0.67 eV less.", "The following capture's numbers are only for information, and aren't settled, since a carrier has a wide orbital, which so small a cell confines. At a charge of 0 the defect can capture a hole from the valence-band top, which frees 1.31 eV. The atoms then rearrange, by 20.7 amu^½ Å in mass-weighted distance. An atom moves by 1.5 Å or more, even to the nearest copy of the final structure. Any error in HSE06's gap passes into these energies. So this capture's relaxation may include a step from one well to another, which one pair of parabolas doesn't describe, and no phonon energy, Huang–Rhys factor, barrier or width is given. This capture is at the level (+1/0), 1.31 eV above the valence-band top and 1.00 eV below the conduction-band bottom. That isn't among the levels above, since the state at a charge of +1 misses being stable by 0.37 eV where it comes nearest. In that state, with one unpaired electron, it has 4 P at 2.42 Å, 2 Ga at 2.85 to 2.88 Å and 4 Al at 2.87 Å. The guest has a host atom's site at a charge of 0 but not at +1, so the zero-phonon line and any relaxation energy include that rearrangement, which a capture may not bring about.", "With the Fermi level less than 0.23 eV above the valence-band top its energy is below zero, so it would form until it had pushed the Fermi level back.", "The chemical potentials rest on energies at 0 K in r²SCAN, by our DFT code, of the elements, the host and any competing phases, each relaxed within its symmetry and searched for lower magnetic states in small cells. Those phases were picked from lists of known and predicted crystals by earlier calculations and learned potentials' estimates, so one may have been missed. Unmeasured cells that seem to be only the host with a little of the guest weren't counted."], "on HSE06": ["Our DFT code then relaxed the perfect cell and four of the defect's structures in HSE06, on the same lattice. The perfect cell's atoms hardly moved. The valence-band top and the gap of 2.31 eV are HSE06's by our DFT code for the crystal's own cell, whose atoms were relaxed likewise, but on a k-mesh and with its symmetry kept. That hardly changed the gap.", "At each structure's end our DFT code searched for a lower electronic state, with the net spin free. The atoms were held in that search, so it can miss a state that is lower only once they have moved. For the states that count it found none more than 0.03 eV lower.", "Last, this hybrid relaxed the defect straight from each supplied structure. At 0 that gave the state that counts, whose gain on relaxing is from there.", "With r²SCAN, VASP also relaxed the states that are stable or nearly so in a larger supercell, of 96 atoms whose images lie 13.4 Å apart, and corrected them likewise. That changed their energies by −0.04 eV at +2, +0.01 eV at +1 and −0.11 eV at 0. HSE06 wasn't run in that cell, and its energies at those charges are given the same changes. Any other charge takes the change of the nearest one that was repeated.", "As the Fermi level rises through the gap, the defect's charge goes from +2 to 0. (+2/0) lies 1.67 eV above the valence-band top and 0.63 eV below the conduction-band bottom. It takes more than one electron at once (negative U), and there the charge +1 lies 0.29 eV higher. No negative state was found to be stable in the gap.", "Counting from the valence-band top, the study from r²SCAN's energies, in the same gap, has (+2/0) at 1.68 eV.", "At a charge of +2, it has 4 P at 2.42 Å, 2 Ga at 2.87 Å and 4 Al at 2.87 Å. At a charge of 0, it has 4 P at 2.36 to 2.63 Å and 1 Ga at 2.56 Å, and one Ga atom has moved 2.1 Å away from it.", "The defect's own relaxation in HSE06 gained 0.00 eV at +2, 0.01 eV at +1 and 0.01 eV at 0.", "The following capture's numbers are only for information, and aren't settled, since one of its two states isn't counted as stable. At a charge of 0 the defect can capture a hole from the valence-band top, which frees 1.39 eV. The atoms then rearrange, by 20.7 amu^½ Å in mass-weighted distance, and give 0.72 eV to phonons, so the emission peaks at 0.67 eV. An atom moves by 1.5 Å or more, even to the nearest copy of the final structure. Any error in HSE06's gap passes into these energies. So this capture's relaxation may include a step from one well to another, which one pair of parabolas doesn't describe, and no phonon energy, Huang–Rhys factor, barrier or width is given. This capture is at the level (+1/0), 1.39 eV above the valence-band top and 0.92 eV below the conduction-band bottom. That isn't among the levels above, since the state at a charge of +1 misses being stable by 0.29 eV where it comes nearest. In that state, with one unpaired electron, it has 4 P at 2.43 Å, 2 Ga at 2.84 to 2.88 Å and 4 Al at 2.86 Å. The guest has a host atom's site at a charge of 0 but not at +1, so the zero-phonon line and any relaxation energy include that rearrangement, which a capture may not bring about."], "on DD-RSH-CAM": ["Our DFT code then relaxed the perfect cell and four of the defect's structures in DD-RSH-CAM, on the same lattice. The perfect cell's atoms moved by up to 0.01 Å, which gained 0.01 eV, and the defect's structures were given the same moves beforehand. The valence-band top and the gap of 2.46 eV are DD-RSH-CAM's by our DFT code for the crystal's own cell, whose atoms were relaxed likewise, but on a k-mesh and with its symmetry kept. That widened the gap by 0.01 eV. DD-RSH-CAM's share of exact exchange falls from 100% at short range to 13% at long range, which is the inverse of the crystal's electronic permittivity, and is half way between at 0.4 Å.", "At each structure's end our DFT code searched for a lower electronic state, with the net spin free. The atoms were held in that search, so it can miss a state that is lower only once they have moved. For the states that count it found none more than 0.03 eV lower.", "Last, this hybrid relaxed the defect straight from each supplied structure. At 0 that gave the state that counts, whose gain on relaxing is from there.", "With r²SCAN, VASP also relaxed the states that are stable or nearly so in a larger supercell, of 96 atoms whose images lie 13.4 Å apart, and corrected them likewise. That changed their energies by −0.04 eV at +2, +0.01 eV at +1 and −0.11 eV at 0. DD-RSH-CAM wasn't run in that cell, and its energies at those charges are given the same changes. Any other charge takes the change of the nearest one that was repeated.", "As the Fermi level rises through the gap, the defect's charge goes from +2 to 0. (+2/0) lies 1.81 eV above the valence-band top and 0.65 eV below the conduction-band bottom. It takes more than one electron at once (negative U), and there the charge +1 lies 0.21 eV higher. No negative state was found to be stable in the gap.", "Counting from the valence-band top, the study from r²SCAN's energies, in HSE06's gap of 2.3 eV, has (+2/0) at 1.68 eV. That puts (+2/0) 0.63 eV below HSE06's conduction-band bottom.", "At a charge of +2, it has 4 P at 2.42 Å, 4 Al at 2.87 Å and 2 Ga at 2.88 Å. At a charge of 0, it has 4 P at 2.35 to 2.62 Å and 1 Ga at 2.56 Å, and one Ga atom has moved 2.1 Å away from it.", "The defect's own relaxation in DD-RSH-CAM gained 0.00 eV at +2, 0.01 eV at +1 and 0.02 eV at 0.", "The following capture's numbers are only for information, and aren't settled, since one of its two states isn't counted as stable. At a charge of 0 the defect can capture a hole from the valence-band top, which frees 1.60 eV. Its luminescence isn't settled, since a carrier has a wide orbital, which in so small a cell gains too much by exchange with itself, so these numbers are only for information. The atoms then rearrange, by 20.7 amu^½ Å in mass-weighted distance, and give 0.76 eV to phonons, so the emission peaks at 0.85 eV. An atom moves by 1.5 Å or more, even to the nearest copy of the final structure. Any error in DD-RSH-CAM's gap passes into these energies. So this capture's relaxation may include a step from one well to another, which one pair of parabolas doesn't describe, and no phonon energy, Huang–Rhys factor, barrier or width is given. This capture is at the level (+1/0), 1.60 eV above the valence-band top and 0.86 eV below the conduction-band bottom. That isn't among the levels above, since the state at a charge of +1 misses being stable by 0.21 eV where it comes nearest. In that state, with one unpaired electron, it has 4 P at 2.43 Å, 2 Ga at 2.85 to 2.88 Å and 4 Al at 2.86 Å. The guest has a host atom's site at a charge of 0 but not at +1, so the zero-phonon line and any relaxation energy include that rearrangement, which a capture may not bring about."]}, "run_times": ["HSE06 single point, with a search for lower states, in our DFT code (48 atoms): 61 s on 8 vCPUs (AMD EPYC).", "HSE06 relaxation, with a search for lower states, in our DFT code, 4 runs (48 to 49 atoms): 26 to 260 s each on 8 vCPUs (AMD EPYC, Intel Xeon).", "HSE06 band edges of the host in our DFT code (8 atoms): 6 s on 16 vCPUs (AMD EPYC).", "HSE06 relaxation of the host's own cell in our DFT code (8 atoms): 13 s on 8 vCPUs (AMD EPYC).", "HSE06 band edges of the host in our DFT code (8 atoms): 11 s on 8 vCPUs (AMD EPYC).", "DD-RSH-CAM single point, with a search for lower states, in our DFT code (48 atoms): 70 s on 8 vCPUs (AMD EPYC).", "DD-RSH-CAM relaxation, with a search for lower states, in our DFT code, 4 runs (48 to 49 atoms): 40 to 305 s each on 8 vCPUs (AMD EPYC, Intel Xeon).", "DD-RSH-CAM band edges of the host in our DFT code (8 atoms): 5 s on 16 vCPUs (AMD EPYC).", "DD-RSH-CAM relaxation of the host's own cell in our DFT code (8 atoms): 17 s on 8 vCPUs (AMD EPYC).", "DD-RSH-CAM band edges of the host in our DFT code (8 atoms): 25 s on 8 vCPUs (Intel Xeon).", "HSE06 relaxation, with a search for lower states, in our DFT code, 2 runs (49 atoms): 16 to 17 s each on one H100.", "HSE06 single point, with a search for lower states, in our DFT code (49 atoms): 11 s on one H100.", "DD-RSH-CAM relaxation, with a search for lower states, in our DFT code, 2 runs (49 atoms): 16 to 21 s each on one H100.", "DD-RSH-CAM single point, with a search for lower states, in our DFT code (49 atoms): 16 s on one H100.", "HSE06 single point of a reference in our DFT code (2 atoms): 17 s on 8 vCPUs (AMD EPYC).", "r²SCAN single point, with a search for lower states, in our DFT code, 3 runs (48 to 49 atoms): 26 to 34 s each on 8 vCPUs (AMD EPYC, AMD EPYC 9755, Intel Xeon).", "r²SCAN single point of a reference in our DFT code (2 atoms): 6 s on 8 vCPUs (Intel Xeon)."]}